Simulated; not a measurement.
{"formula": "NiTeF6", "space_group": "R-3", "property": "band gap", "method": {"name": "HSE06, without phonons or spin–orbit coupling, but for the values that name the coupling", "program": "dft", "known_error": "In our tests on 44 magnetic insulators of 3d metals, HSE06 missed the measured gap, mostly an edge of absorption, by 0.7 eV on average, and was usually too wide."}, "notes": ["Whether the gap is direct is judged in the zone of the magnetic cell, which is twice as large as the crystal's primitive cell and folds its bands.", "Excitations within a partly filled d shell can absorb light far below this gap.", "That is with the moments along c, and is only an estimate, since a magnet's band edges may be other states in the two methods.", "The remaining notes are on the crystal's structure and ground state.", "r²SCAN+U can choose the wrong magnetic order, or give one to a crystal that really has none."], "structure": {"cell": {"a": 5.211, "c": 14.27}, "sites": [["Ni", "3a", 0, 0, 0], ["Te", "3b", 0, 0, 0.5], ["F", "18f", 0.0086, 0.3691, 0.7487]], "relaxed_in": "r²SCAN+U (U = 2.4 eV on Ni)", "starting_structure": "a calculated one from the Alexandria database"}, "values": {"band_gap_eV": 4.82, "gap_type": "indirect", "least_direct_gap_eV": 4.91, "band_gap_with_spin_orbit_eV": 4.73, "sizes_of_the_largest_moments_within_atomic_spheres_μB": {"Ni": 1.76}}, "ground_state": {"method": "r²SCAN+U", "program": "dft", "energy_above_hull_meV_per_atom": 108, "band_gap_eV": 3.81, "band_gap_with_spin_orbit_eV": 3.72, "magnetic_order": "antiferromagnetic"}, "notes_on_the_results": {"notes": ["The gap with spin–orbit coupling is HSE06's, less the 0.09 eV that the coupling takes from the gap in r²SCAN+U on this structure."]}, "run_times": {"this_property": ["HSE06 single point with band energies (16 atoms, 24 k-points, bands at 8 k-points, spin-polarised): 41 s on 16 vCPUs (AMD EPYC)."]}}